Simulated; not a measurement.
{"formula": "SrSi0.75Ge0.25O3", "space_group": "C2/c", "property": "random alloy", "of": {"alloy": "SrSi1-xGexO3", "x": 0.25}, "method": {"name": "r²SCAN on a special quasirandom cell of 120 atoms, at 0 K and without the entropy of mixing; the gap is HSE06's without spin–orbit coupling, self-consistent on one k-point, plus what a dense mesh adds in the end members, and with degenerate band edges averaged", "program": "The DFT code, and icet 4.0 for the arrangement", "known_error": "In our tests on crystals other than halides to which it gave 4 to 6 eV, HSE06 missed 14 measured band gaps by 0.4 eV on average, nearly always too narrow, and 28 edges of absorption by as much, either way; in 15 alloys, mostly of tetrahedral semiconductors, its bowing was 0.2 eV off on average."}, "notes": ["In our tests two codes' mixing energies differed by up to 1.3 meV per atom, which here would be 0.03 eV in the interaction parameter.", "The distances are means over each shared site's 4 nearest atoms.", "Ge is spread evenly over 2 kinds of site, though real atoms may prefer one.", "Coordinates of k are in the reciprocal axes of the conventional cell."], "structure": {"cell": {"a": 12.405, "b": 7.185, "c": 10.982, "beta": 111.55}, "sites": [["Sr", "4c", 0.25, 0.25, 0], ["Sr", "8f", 0.0866, 0.2412, 0.4992], [{"Si": 0.75, "Ge": 0.25}, "4e", 0, 0.8345, 0.25], [{"Si": 0.75, "Ge": 0.25}, "8f", 0.1253, 0.4566, 0.2463], ["O", "4e", 0, 0.3643, 0.25], ["O", "8f", 0.0481, 0.0643, 0.8917], ["O", "8f", 0.1088, 0.3083, 0.7483], ["O", "8f", 0.1266, 0.4076, 0.1024], ["O", "8f", 0.2237, 0.4053, 0.3871]], "relaxed_in": "r²SCAN", "starting_structure": "one between the relaxed SrSiO3 and SrGeO3, both begun in the structure of SrSiO3, which is a measured one from the Crystallography Open Database"}, "values": {"band_gap_eV": 5.93, "band_gap_with_spin_orbit_eV": 5.93, "gap_type": "indirect", "valence_top_at": "near k = (0.09, 0, 0.31)", "conduction_bottom_at": "Γ", "least_direct_gap_eV": 6.07, "bowing_at_this_x_eV": 1.09, "end_members_gaps_in_this_structure_eV": {"SrSiO3": 6.42, "SrGeO3": 5.29}, "mixing_energy_meV_per_atom": 2.5, "interaction_parameter_eV_per_shared_site": 0.066, "formation_energy_eV_per_atom": -3.08, "density_g_per_cm3": 3.83, "volume_Å3_per_atom": 15.17, "volume_above_vegards_law_percent": 0.0, "mean_nearest_neighbour_distances_Å": {"Si–O": 1.63, "Ge–O": 1.75}}, "ground_state": {"method": "r²SCAN", "program": "dft", "energy_above_hull_meV_per_atom": 4}, "notes_on_the_results": {"notes": ["The structure is the supercell's average, in SrSiO3's symmetry, and the atoms lie up to 0.16 Å from its sites. A learned potential took the relaxation's first steps, and DFT finished it.", "The formation energy is relative to fcc Sr (ferromagnetic in r²SCAN, unlike the real metal; the moments lower that metal by about 8 meV per Sr atom), diamond Ge, diamond Si and O₂ molecules."]}, "run_times": {"this_property": ["r²SCAN single point, 2 runs (30 atoms): 17 s (24 k-points, spin-polarised) and 32 s (96 k-points) on 4 vCPUs (Intel Xeon).", "r²SCAN relaxation (30 atoms, 24 k-points, 5 steps): 20 s on 4 vCPUs (Intel Xeon 6975P-C).", "r²SCAN single point with band energies, 3 runs (30 atoms, 24 k-points): from 9 s (bands at 11 k-points) to 36 s (bands at 52 k-points) on 4 vCPUs, summing to 58 s.", "The learned potential PET-MAD, first guess at the structure, which DFT may not use (30 atoms): 10 s on 4 vCPUs (Intel Xeon).", "r²SCAN single point, 2 runs (30 atoms): 6 s (24 k-points, spin-polarised) and 13 s (75 k-points) on 16 vCPUs.", "r²SCAN single point, 2 runs (30 atoms, 32 k-points): 23 to 29 s each on 4 vCPUs (Intel Xeon).", "r²SCAN relaxation, 2 runs (4 steps): 12 s (30 atoms, 24 k-points) and 2.0 min (120 atoms, 2×2×2 k-mesh) on 16 vCPUs (Intel Xeon).", "r²SCAN single point with band energies, 4 runs: from 5 s (30 atoms, 24 k-points, bands at 11 k-points) to 37 s (30 atoms, 24 k-points, bands at 55 k-points) on 16 vCPUs, summing to 95 s.", "r²SCAN single point with band energies, 2 runs (30 atoms, 4 k-points, bands at 2 k-points): 10 to 13 s each on 4 vCPUs (Intel Xeon).", "The learned potential PET-MAD, relaxations of the shaken end members, with the choice of their supercell (120 atoms): 78 s on 4 vCPUs (Intel Xeon).", "HSE06 single point with band energies, 4 runs (30 atoms, bands at 2 k-points): from 22 s to 48 s (both of those: 4 k-points) on 16 vCPUs, summing to 2.1 min.", "icet and the learned potential PET-MAD, search for a special quasirandom structure, and its relaxation to start DFT from (120 atoms): 70 s on 4 vCPUs (Intel Xeon).", "r²SCAN+SOC single point with band energies, 2 runs (30 atoms, 4 k-points, bands at 2 k-points): 7 to 12 s each on 16 vCPUs.", "HSE06 single point with unfolded bands (120 atoms, 1 k-point, bands at 2 k-points): 26 min on 16 vCPUs (Intel Xeon).", "Together these used 9.0 vCPU-hours.", "Its runs, timed or not, include those on its pure end members."]}}